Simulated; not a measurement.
{"formula": "ScZr3N", "space_group": "P2_1/c", "property": "Bader charges", "method": {"name": "r²SCAN, with Bader's analysis of the density", "program": "our DFT code", "known_error": "In our tests on over 100 crystals, our DFT code's and VASP's mean charges of an element differed by 0.01 e in the median, and by about 0.3 e at most, in perchlorates, where our DFT code's match a calculation with all the electrons."}, "notes": ["Sites are numbered by element in the order of the structure's list, and are given only where an element's atoms differ by 0.05 e or more.", "A Bader charge is not an oxidation state: in a salt it's usually smaller, and in an alloy it also counts how the atoms share the space.", "Our own script averages the atoms' charges, and gives any maximum of the density on a bond between two like atoms of a non-metal or metalloid to those atoms.", "Electrons between the atoms, as in an electride, count as an atom's unless the density has a maximum there."], "caution": "The crystal's structure or ground state is in some doubt; see the notes after the results.", "values": {"mean_charges_e": {"Sc": 1.07, "Zr": 0.3, "N": -1.96}, "charges_of_unlike_sites_e": {"Zr1": -0.59, "Zr2": 0.55, "Zr3": 0.93}, "mean_basin_volumes_Å3": {"Sc": 15.3, "Zr": 23.4, "N": 12.2}}, "structure": {"cell": {"a": 8.453, "b": 5.679, "c": 8.356, "beta": 103.11}, "sites": [["Sc", "4e", 0.0644, 0.0814, 0.1874], ["Zr", "4e", 0.1925, 0.5895, 0.0586], ["Zr", "4e", 0.322, 0.0777, 0.9361], ["Zr", "4e", 0.4441, 0.5821, 0.8159], ["N", "4e", 0.438, 0.7478, 0.562]], "relaxed_in": "r²SCAN", "starting_structure": "a calculated one from the Alexandria database"}, "ground_state": {"method": "r²SCAN", "program": "our DFT code", "energy_above_hull_meV_per_atom": 97, "magnetic_order": "ferromagnetic", "kind_of_order_is_decided_in_this_method": false}, "notes_on_the_results": {"notes": ["The remaining notes are on the crystal's structure and ground state.", "The magnetic order is undecided, since a rougher run with opposed spins, which are slight within the atomic spheres, ended near or below parallel spins and wasn't followed up. DFT often gives a metal weak moments that the real one lacks, so this one's may not be real."]}, "run_times": {"this_property": ["Our DFT code, r²SCAN single point with Bader charges (20 atoms, 240 k-points, spin-polarised): 3.0 min on 16 vCPUs (AMD EPYC)."]}}